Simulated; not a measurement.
{"formula": "LaGaTe2", "space_group": "P2_1/m", "property": "refractive index and optical absorption", "method": {"name": "r²SCAN+rVV10 by independent particles, moved to HSE06's gap, without excitons, local fields, phonons or spin–orbit coupling", "program": "dft", "known_error": "In our tests on 54 crystals with direct gaps over 1.2 eV, it missed the refractive index measured below the gap by 3% on average, while Abbe numbers were about a quarter too high, and absorption near the edge was often only half the measured."}, "notes": ["If p, d or f levels of Te form a band edge, spin–orbit coupling mixes them, which can shrink the spread between polarisations. r²SCAN+rVV10 misplaces the f levels of La, so the transitions from or to them are unreliable.", "The onsets share the error of HSE06's gap. In our tests on 150 semiconductors to which it gave 1 to 4 eV, HSE06 missed the measured gap by 0.3 eV on average, and was up to about 1 eV too narrow in ionic ones.", "Coordinates of k are in the reciprocal axes of the conventional cell.", "The remaining notes are on the crystal's structure and ground state.", "The gap in r²SCAN+rVV10 is typically 20 to 30% too narrow, by our tests."], "caution": "Some of these results are doubtful; see the notes after them.", "structure": {"cell": {"a": 6.293, "b": 4.503, "c": 8.839, "beta": 110.32}, "sites": [["La", "2e", 0.1359, 0.25, 0.2919], ["Ga", "2e", 0.2663, 0.25, 0.8125], ["Te", "2e", 0.7043, 0.25, 0.4207], ["Te", "2e", 0.7241, 0.25, 0.9306]], "relaxed_in": "r²SCAN+rVV10", "starting_structure": "a calculated one from the Alexandria database"}, "values": {"refractive_index_at_long_wavelengths": 3.63, "electronic_permittivity": 13.2, "refractive_index_at_589_nm": 4.5, "refractive_index_at_589_nm_by_polarisation": {"along b": 4.27, "at 3° from c": 4.53, "nearly perpendicular to the bc plane": 4.92}, "birefringence_at_long_wavelengths": 0.265, "birefringence_at_589_nm": 0.65, "abbe_number": null, "onset_of_direct_absorption_at_1_per_μm_eV": 1.57, "onset_above_band_gap_eV": 0.05, "onset_of_direct_absorption_at_10_per_μm_eV": 1.89, "direct_absorption_at_589_nm_per_μm": 15, "efficiency_of_an_ideal_solar_cell_0.5_μm_thick_by_direct_absorption_percent": 29.4}, "ground_state": {"method": "r²SCAN+rVV10", "program": "dft", "energy_above_hull_meV_per_atom": 23, "magnetic_order": "none"}, "notes_on_the_results": {"notes": ["Every transition is moved up by 0.25 eV, which makes the least direct gap 1.57 eV, as in HSE06. The band gap in HSE06 is 1.52 eV, and without phonons nothing is absorbed between the two.", "The transition across r²SCAN+rVV10's least direct gap, at a point near k = (0.25, 0, −0.62), is allowed: its Kane energy 2|p|²/m is 3.81 eV, as a mean over polarisations.", "Some polarisation reaches 1 per μm at 1.57 eV, and at 1.99 eV all of them do, a spread of 0.43 eV. The first polarisation lies along b and the last along a, 90° apart.", "Up to 9 eV, the mean ε₂, smoothed, has a peak of 19 at 3.0 eV.", "Light of 589 nm lies above the direct gap, so the index there is the real part of a complex one, which we haven't tested and which can change fast with the wavelength. The mean index rises by 0.1448 from 656 to 486 nm, for an Abbe number of 24.3, which doesn't count, since the crystal absorbs at or near those wavelengths.", "Sunlight (AM1.5G) offers 28.4 mA/cm² above the band gap of 1.52 eV, of which a film 500 nm thick on a mirror, with no reflection at its front, absorbs 26.2. With only the radiative loss of a perfect absorber with that gap, a film's efficiency would be 29.4%.", "Spin–orbit coupling, which is left out, narrows the least direct gap by 0.08 eV, and may move the onsets by as much."]}, "run_times": {"this_property": ["HSE06 single point with band energies (8 atoms, 72 k-points, bands at 8 k-points): 23 s on 16 vCPUs (AMD EPYC).", "r²SCAN+rVV10 single point with independent-particle optics, 2 runs (8 atoms, 72 k-points): 25 s (1 k-point for the optics, 38 empty bands) and 7.3 min (66 empty bands) on 4 vCPUs (AMD EPYC).", "Together these used 37 vCPU-minutes."]}}